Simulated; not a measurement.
{"formula": "Y2RuPd", "space_group": "P4/mmm", "property": "electron–phonon coupling and superconductivity", "method": {"name": "Harmonic phonons and their coupling to the electrons by linear response in r²SCAN, without spin–orbit coupling, and then the isotropic Eliashberg equations, with an assumed μ* of 0.13, the conventional value (arXiv:cond-mat/9604124), which we take at the phonons' root mean square energy", "program": "dft", "known_error": "In our tests on 39 superconductors it gave 0.3 to 5.5 times the measured transition temperature, and typically 1.3 times, on 20 its λ was typically 1.5 times the value inferred from experiment, and a few metals that hardly superconduct, or don't, got transitions of up to 12 K."}, "notes": ["The mesh of phonons stands for a supercell 12 Å wide. The electrons' smearing of 0.4 eV, with which the phonons were calculated, can hide a weak charge-density wave. For the sums over the Fermi surface, the phonons and their coupling were interpolated onto a much denser mesh.", "A transition temperature of zero means that none was found down to 0.1 K."], "caution": "Some of these results are doubtful; see the notes after them.", "structure": {"cell": {"a": 3.442, "c": 6.897}, "sites": [["Y", "2g", 0, 0, 0.2394], ["Ru", "1c", 0.5, 0.5, 0], ["Pd", "1d", 0.5, 0.5, 0.5]], "relaxed_in": "r²SCAN", "starting_structure": "a calculated one from the Open Quantum Materials Database"}, "values": {"electron_phonon_coupling_lambda": 0.14, "lambda_by_the_element_that_moves": {"Y": 0.08, "Ru": 0.03, "Pd": 0.03}, "three_lowest_branches_share_of_lambda_percent": 27, "most_strongly_coupled_share_of_the_zone_that_gives_half_of_lambda_percent": 19, "superconducting_temperature_K": 0.0, "superconducting_temperature_at_other_mu_star_K": {"0.10": 0, "0.16": 0}, "superconducting_temperature_anisotropic_K": 0.0, "sommerfeld_coefficient_with_phonon_enhancement_mJ_per_K2_per_mol_of_formula_units": 4.1, "states_of_both_spins_at_fermi_level_per_eV_per_atom": 0.38, "plasma_energy_eV": 3.7, "root_mean_square_fermi_speed_1e6_m_per_s": 0.53, "coupling_weighted_logarithmic_mean_phonon_energy_meV": 15, "coupling_weighted_root_mean_square_phonon_energy_meV": 18, "lambda_times_mean_square_phonon_energy_meV2": 46, "phonon_energy_below_which_half_of_lambda_lies_meV": 17, "highest_phonon_energy_meV": 27}, "ground_state": {"method": "r²SCAN", "program": "dft", "energy_above_hull_meV_per_atom": 0, "magnetic_order": "none"}, "notes_on_the_results": {"notes": ["The density of states is averaged over much less than 0.1 eV, and a mean over that range differs from it.", "With an eighth of the points on the mesh for the Fermi surface, λ comes out 2% higher. The full mesh's density of states is within 3% of the converged one. The phonons' own mesh wasn't refined. At q = (0, 0, 0.5), q = (0.5, 0, 0.5) and q = (0.5, 0.5, 0.5) in the reciprocal axes of the cell that is given, where a distortion would double the primitive cell, the phonons are merely interpolated, so an instability there could be missed.", "The remaining notes are on the crystal's structure and ground state.", "Learned potentials relaxed some other structures of this formula and put them higher, and DFT didn't calculate them, so one may still be lower."]}, "run_times": {"this_property": ["r²SCAN single point (4 atoms, 100 k-points): 5 s on 4 vCPUs (Intel Xeon).", "r²SCAN relaxation (4 atoms, 486 k-points, 5 steps): 11 s on 4 vCPUs (Intel Xeon).", "r²SCAN relaxation (4 atoms, 2,560 k-points, 5 steps): 11 s on 16 vCPUs (Intel Xeon).", "r²SCAN DFPT electron–phonon coupling with its ground state, Boltzmann resistivity and Eliashberg equations (4 atoms, 432 k-points, 16-point q-mesh, 8,192-point fine k- and q-mesh): 16 min on 16 vCPUs (Intel Xeon).", "Together these used 4.2 vCPU-hours."]}}